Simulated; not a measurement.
{"formula": "ZrW14Mo", "space_group": "Cmmm", "property": "Bader charges", "method": {"name": "r²SCAN, with Bader's analysis of the density", "program": "our DFT code", "known_error": "In our tests on over 100 crystals, our DFT code's and VASP's mean charges of an element differed by 0.01 e in the median, and by about 0.3 e at most, in perchlorates, where our DFT code's match a calculation with all the electrons."}, "notes": ["Sites are numbered by element in the order of the structure's list, and are given only where an element's atoms differ by 0.05 e or more.", "A Bader charge is not an oxidation state: in a salt it's usually smaller, and in an alloy it also counts how the atoms share the space.", "Our own script averages the atoms' charges, and gives any maximum of the density on a bond between two like atoms of a non-metal or metalloid to those atoms.", "Electrons between the atoms, as in an electride, count as an atom's unless the density has a maximum there.", "The values leave out spin–orbit coupling."], "values": {"mean_charges_e": {"Zr": 1.26, "W": -0.09, "Mo": 0.06}, "charges_of_unlike_sites_e": {"W1": 0.05, "W2": -0.01, "W3": -0.24, "W4": -0.01, "W5": -0.09, "W6": -0.13}, "mean_basin_volumes_Å3": {"Zr": 12.2, "W": 16.5, "Mo": 15.5}}, "structure": {"cell": {"a": 6.364, "b": 9.012, "c": 9.014}, "sites": [["Zr", "2a", 0, 0, 0], ["W", "2c", 0.5, 0, 0.5], ["W", "2d", 0, 0, 0.5], ["W", "4e", 0.25, 0.25, 0], ["W", "4f", 0.25, 0.25, 0.5], ["W", "8n", 0, 0.25, 0.2517], ["W", "8o", 0.2526, 0, 0.255], ["Mo", "2b", 0.5, 0, 0]], "relaxed_in": "r²SCAN", "starting_structure": "a calculated one from the Alexandria database"}, "ground_state": {"method": "r²SCAN", "program": "our DFT code", "energy_above_hull_meV_per_atom": 47, "magnetic_order": "none"}, "run_times": {"this_property": ["Our DFT code, r²SCAN single point with Bader charges (16 atoms, 864 k-points): 2.1 min on 16 vCPUs (Intel Xeon)."]}}